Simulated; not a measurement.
{"property": "adsorption energy", "adsorbate": "EtSH", "adsorbate_name": "ethanethiol", "adsorbate_formula": "C2H6S", "surface": "bare rutile TiO₂(110)", "series": ["Adsorption of ethyl compounds, EtX, on bare rutile TiO₂(110), changing the head group X", "Adsorption of EtSH on the bare (110) faces of rutile oxides, changing the metal", "Adsorption of EtSH on bare TiO₂ and SrTiO₃, changing the form and face", "Adsorption of EtSH on rutile TiO₂(110), changing how the surface is ended"], "definition": "The energy of the slab with one adsorbate, less those of the relaxed clean slab and the free adsorbate, so that a negative one means binding. It has no zero-point, thermal or spin–orbit term.", "method": "Plane-wave PAW DFT, with a dipole correction and Gaussian smearing of 0.01 eV, extrapolated to none. r²SCAN+rVV10 relaxed the slabs at a cutoff of 570 eV with a shifted 2×2 mesh. rev-vdW-DF2, RPBE-D3, HSE06-D3 and ωB97M-V are self-consistent single points on those structures, at 510 eV (570 for ωB97M-V). D3 is the dftd3 library's, with zero damping for RPBE and Becke–Johnson damping for HSE06. The free adsorbate is in a box, at Γ, relaxed from a conformer that the learned potential OrbMol chose. The DFT code's cutoffs are the middle of a smooth edge, and its single points have its search for lower electronic states. The slab's runs have no spin, and that with the adsorbate was tested for a magnetic state.", "slab": "The slab was cut from the bulk crystal, with 3 trilayers, of which the lowest is held. Its back has split water, which stands in for the crystal below. Its cell has 78 O, 12 H and 36 Ti, and one adsorbate on one side, which is 0.87 per nm².", "search": "The learned potential PET-MAD with D3 proposed poses from 80 starts and 48 further moves. DFT took a few steps in 10 trials, and went on to relax 4. The search was for the whole molecule, and didn't look for its reactions, whose products may lie much lower. Starts were put in contact, so a barrier may lie between the gas and a structure here.", "known_errors": "Against 25 measured energies of small molecules on bare MgO, TiO₂ and ZnO, r²SCAN+rVV10 passed our check. It missed them by 0.12 eV on average (20% of their mean), always binding too strongly, and changes between like cases by 0.08 eV (23%). The other methods' errors in the energies were 9% in rev-vdW-DF2, 17% in RPBE-D3, 24% in HSE06-D3 and 19% in ωB97M-V. None of those adsorbates had S, so this case counts as unchecked. In 76 adsorptions of molecules on silicon and, less often, its oxide and nitride, mostly weak ones, the mean differences from our values corrected to CCSD(T) were 8% (0.05 eV) for r²SCAN+rVV10, 10% for rev-vdW-DF2, 12% for ωB97M-V, 15% for RPBE-D3 and 17% for HSE06-D3. In 70 random cases, two searches that were at least as thorough as this one differed by over 0.05 eV in five (by up to 1.2 eV, or about 50%), and in a sixth only one of them found a minimum with the molecule whole. So a lower structure is missed in a few per cent or more. In 25 cases, 1.3 to 2 times the area moved the energy by 0.02 eV on average (1%), and 0.19 at most. In 27 cases on nine crystalline faces, a slab half as thick again moved it by 0.01 eV on average (1%) and 0.08 at most, but on rutile TiO₂(110) the thickness moved it by up to 0.3 eV (12%).", "notes": ["Binding on this face swings with the number of layers. On the bare slab, split water is bound about 0.1 eV (8%) more strongly than the mean for six and seven layers, and NH₃ within 2% of it. The slab's highest filled level lies in its lower half, about 0.3 eV inside the upper half's gap."], "adsorption_energy_eV": {"r²SCAN+rVV10": -1.21, "rev-vdW-DF2": -1.06, "RPBE-D3": -1.05, "HSE06-D3": -1.34, "ωB97M-V": -1.21}, "agreement": "The 5 functionals agree on the sign. They span 0.29 eV, or 24% of r²SCAN+rVV10's value.", "log10_of_the_desorption_rate_per_s": {"about": "Only an estimate, which takes the binding energy for the barrier. Its prefactor of 1e16 per second is assumed, and could be off by two or three powers of ten. Each 0.1 eV of error in the energy is about another, and r²SCAN+rVV10 mostly binds too strongly, so the true rate is probably higher, and may lie outside the range. A reaction may come first.", "150 °C": {"r²SCAN+rVV10": 2, "range_over_the_functionals": [0, 3]}, "300 °C": {"r²SCAN+rVV10": 5, "range_over_the_functionals": [4, 7]}}, "in_r²SCAN+rVV10": {"geometry": {"about": "A bond here is a distance within 0.4 Å of the sum of two covalent radii, or 0.3 Å with H.", "binding": "Its S is bonded to 1 Ti of the surface. It donates 1 hydrogen bond.", "bonds_to_the_surface": {"adsorbate S (which had bonds to 1 C and 1 H) to surface Ti (which had bonds to 5 O)": {"ang": [2.65], "bond_index_ICOBI": [0.36]}}, "hydrogen_bonds_ang": [{"adsorbate S–H···O": 2.23}], "height_of_its_lowest_S_over_the_outermost_O_ang": 1.31, "angles_free_and_adsorbed_deg": {"at its bonded S": [[96.6], [98.8]]}, "largest_move_in_the_slab_but_for_H_ang": {"Ti": 0.11}, "shortest_distance_to_its_periodic_images_ang": 7.41}, "parts_of_the_energy_eV": {"straining_the_slab": 0.2, "straining_the_adsorbate": 0.08, "joining_the_two_in_those_shapes": -1.49}, "rVV10's_term_within_the_whole_eV": -0.37, "bader_charges_e": {"net_on_the_adsorbate's_atoms": 0.13, "at_its_closest_bonds_before_and_after": {"adsorbate S (which had bonds to 1 C and 1 H)": [0.0, -0.06], "surface Ti (which had bonds to 5 O)": [2.33, 2.32]}}, "dipole_of_the_free_adsorbate_debye": 1.72, "shift_of_the_vacuum_level_on_adsorption_eV": -0.84, "other_relaxed_structures": [{"binding": "Its S is bonded to 1 Ti of the surface.", "closest_bonds": ["adsorbate S (which had bonds to 1 C and 1 H) to surface Ti (which had bonds to 5 O), 2.66 Å"], "energy_from_the_same_zero_eV": -1.18}], "structure": {"about": "In Å, from the slab's nearest atom, with z along the outward normal.", "cell_ang": [[10.972, 0.0, 0.0], [3.312, 10.46, 0.0], [0.0, 0.0, 31.0]], "adsorbate": ["C 4.07 -1.11 1.68", "C 3.21 -2.23 2.23", "S 1.68 -2.61 1.31", "H 4.78 -0.78 2.44", "H 4.69 -1.48 0.85", "H 3.48 -0.24 1.37", "H 3.76 -3.18 2.23", "H 2.90 -2.02 3.25", "H 1.12 -1.39 1.34"], "nearest_atoms_of_the_slab": ["O 0.00 0.00 0.00", "Ti 4.26 -0.82 -1.44", "O 3.83 -2.70 -1.18", "O 6.20 -0.95 -1.14", "O 6.17 -3.44 0.00", "Ti 1.92 -2.61 -1.33", "O 2.36 1.75 0.00", "O 2.37 -0.71 -1.17", "O -0.04 -2.49 -1.13", "O 3.78 -5.17 0.00", "O 4.75 1.02 -1.11", "O 1.41 -4.48 -1.19", "Ti 1.16 0.91 -1.09", "Ti -1.22 -0.85 -1.08", "Ti 5.01 -4.35 -1.08", "Ti 7.37 -2.59 -1.07", "O -2.41 -1.71 0.00", "Ti 3.54 2.65 -1.07", "Ti 6.66 0.89 -1.45"]}}, "orbital_levels_from_the_vacuum_eV": {"about": "A thin slab's edges differ from a thick crystal's, and may be those of either face. An empty level within 1.2 eV of the vacuum is left out.", "r²SCAN+rVV10": {"clean_slab_over_the_whole_zone": {"highest_filled": -7.53, "lowest_empty": -5.3}, "free_adsorbate": {"highest_filled": -5.78}, "clean_slab_on_the_mesh": {"highest_filled": -7.59, "lowest_empty": -5.22}, "with_the_adsorbate_on_the_mesh": {"highest_filled": -6.75, "lowest_empty": -4.37, "shares_of_those_on_the_adsorbate": [0.0, 0.0]}}, "HSE06": {"clean_slab_over_the_whole_zone": {"highest_filled": -8.26, "lowest_empty": -4.88}, "free_adsorbate": {"highest_filled": -6.4}, "clean_slab_on_the_mesh": {"highest_filled": -8.33, "lowest_empty": -4.82}, "with_the_adsorbate_on_the_mesh": {"highest_filled": -7.49, "lowest_empty": -3.97, "shares_of_those_on_the_adsorbate": [0.0, 0.0]}}}, "runs_below": "They are those on the slab with its adsorbate, and any that ran out of memory. The references' had like inputs, and are left out with their warnings. The first steps were stopped after six on purpose, which the DFT code can call a failure.", "run_times": ["search for poses with the learned potential PET-MAD-S 1.6.0 and D3 (135 atoms): 1,602 s on 16 vCPUs (AMD EPYC).", "r²SCAN+rVV10 first steps from several poses in the DFT code, 3 runs (135 atoms): 882 to 1,305 s each on 8 vCPUs (AMD EPYC).", "r²SCAN+rVV10 relaxation, 4 runs (135 atoms): 360 to 854 s each on 8 vCPUs (AMD EPYC).", "r²SCAN+rVV10 single point, 2 runs (135 atoms): 675 to 700 s each on 16 vCPUs (AMD EPYC).", "rev-vdW-DF2 and RPBE single points (135 atoms): 170 s on 8 vCPUs (AMD EPYC).", "HSE06 single point (135 atoms): 34 s on one H100.", "ωB97M-V single point (135 atoms): 71 s on one H200."]}